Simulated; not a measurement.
{"formula": "LaOCl", "space_group": "P4/nmm", "property": "pair of antisites", "of": {"defect": "Cl and O on each other's sites", "charge": 0}, "method": {"name": "r²SCAN supercell, relaxed in a fixed cell", "program": "dft", "known_error": "It wasn't checked against measurement; in our tests larger cells changed it by up to 0.52 eV, and may change it by more where the two atoms aren't neighbours or leave their sites."}, "notes": ["Two nearby atoms of unlike elements, from among Cl and O, were exchanged in a supercell of 60 atoms that repeats every 11.5 Å, and all atoms were relaxed in the fixed cell.", "Only the neutral defect was calculated, though in a crystal with a gap a charged one may cost less.", "The remaining notes are on the crystal's structure and ground state.", "The gap in r²SCAN is typically 20 to 30% too narrow, by our tests."], "values": {"energy_to_exchange_two_nearby_atoms_eV": 4.46}, "structure": {"origin_choice": 2, "cell": {"a": 4.119, "c": 6.947}, "sites": [["La", "2c", 0.25, 0.25, 0.1744], ["O", "2a", 0.75, 0.25, 0], ["Cl", "2c", 0.25, 0.25, 0.6317]], "relaxed_in": "r²SCAN", "starting_structure": "a measured one from the Crystallography Open Database"}, "ground_state": {"method": "r²SCAN", "program": "dft", "energy_above_hull_meV_per_atom": 0, "magnetic_order": "none"}, "notes_on_the_results": {"notes": ["The pair is Cl–O (3.28 Å), whose exchange takes 4.46 eV.", "The mean distance to the atoms that were nearest to each site goes from 3.30 to 3.33 Å with O on Cl's site (5 La, 3 O and 5 Cl, which end at 2.26 to 4.10 Å) and from 2.39 to 2.70 Å with Cl on O's site (4 La). Those atoms are each site's nearest before the swap, and needn't be so afterwards. The distances that shorten by 0.4 Å or more, to under 3.6 Å, are 2 La–O from 3.21 to 2.26 Å, 1 Cl–O from 4.12 to 3.36 Å and 1 O–O from 3.28 to 2.72 Å. One O atom moves by 0.9 Å.", "The crystal's gap in r²SCAN is 4.56 eV, and the swap leaves 6.0 electrons in it, about 0.8 eV above the valence band.", "A learned potential (PET-OMat) gave DFT its first guess. It also pushed the atoms around this pair to look for other minima, and the lowest that it reached in that way led DFT to the same energy as another starting structure. The relaxation kept any symmetry that the pair has, which may be all that stops its atoms from going back."]}, "run_times": {"this_property": ["The learned potential PET-OMat, relaxations of a supercell with an antisite pair (60 atoms, 1 defect position): 49 s on 16 vCPUs (AMD EPYC).", "r²SCAN relaxation in a fixed cell, 3 runs (60 atoms, 4 k-points): from 24 s (5 steps) to 44 s (6 steps) on 16 vCPUs (Intel Xeon), summing to 1.7 min.", "r²SCAN single point, 5 runs (60 atoms): from 25 s (4 k-points, spin-polarised) to 96 s (16 k-points) on 16 vCPUs (Intel Xeon), summing to 4.5 min.", "r²SCAN single point, 2 runs (6 atoms): 6 s (40 k-points) and 8 s (160 k-points) on 4 vCPUs (Intel Xeon).", "Together these used 1.9 vCPU-hours.", "Its runs, timed or not, include those on the perfect crystal."]}}